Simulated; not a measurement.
{"formula": "CdGeN2", "space_group": "I-42d", "property": "Pockels effect", "method": {"name": "r²SCAN perturbation theory for χ⁽²⁾, the Raman tensors, the Born charges and the vibrations at Γ, in a clamped cell at 0 K and at low optical frequency", "program": "The DFT code for χ⁽²⁾, the Raman tensors and the refractive indices for the vibrations, the Born charges and the clamped permittivity for the crystal's structure, with our own scripts for combining those by Veithen, Gonze and Ghosez's formula", "known_error": "In our tests on three crystals whose gaps in r²SCAN are under 1.5 eV, CdSe's r was 0.9 times the measured one, GaAs's 1.4 times, and CuCl's had the wrong sign."}, "notes": ["r is in Voigt's notation, with x, y and z along a, b and c. Symmetry gives the entries that aren't listed, and all change sign in the inverted crystal.", "Each largest value is over all polarisations of the light and directions of the field. The field's sense, which isn't given, is the one that makes r positive, and its parts' signs follow that.", "A field E changes the refractive index n by −n³rE/2.", "The remaining notes are on the crystal's structure and ground state.", "The gap in r²SCAN is typically 20 to 30% too narrow, by our tests."], "structure": {"cell": {"a": 4.92, "c": 8.624}, "sites": [["Cd", "4a", 0, 0, 0], ["Ge", "4b", 0, 0, 0.5], ["N", "8d", 0.3186, 0.25, 0.125]], "relaxed_in": "r²SCAN", "starting_structure": "a calculated one from the Materials Project"}, "values": {"largest_r_pm_per_V": 0.28, "largest_n3r_pm_per_V": 4.41, "largest_n3r_over_the_permittivity_along_the_field_pm_per_V": 0.39, "of_the_largest_r": {"light_polarised": "at θ = 45° from z and φ = 45° from x", "field": "at θ = 86° from z and φ = −135° from x", "electrons_part_pm_per_V": -0.22, "ions_part_pm_per_V": 0.5, "clamped_permittivity_along_the_field": 11.3, "vibrations_that_give_most": [{"frequency_cm-1": 553, "part_pm_per_V": 0.46, "kinetic_energy": "81% on N and 19% on Ge"}]}, "r_pm_per_V": {"r41": 0.28, "r63": -0.04}, "electrons_parts_pm_per_V": {"r41": -0.23, "r63": -0.22}, "ions_parts_pm_per_V": {"r41": 0.51, "r63": 0.18}, "refractive_indices_for_light_polarised": {"across c": 2.512, "along c": 2.49}}, "ground_state": {"method": "r²SCAN", "program": "dft", "energy_above_hull_meV_per_atom": 10, "magnetic_order": "none"}, "notes_on_the_results": {"notes": ["The electrons' response keeps r²SCAN's own gap, which is about 1.2 eV on its k-mesh, though a mesh can miss the band edges. The cell is clamped, as above its acoustic resonances, so the part that a piezoelectric strain adds is left out.", "The product n³r is largest for about the same light and field as r.", "The ratio of n³r to the clamped permittivity along the field is largest for about the same light and field as r.", "The structure was relaxed with older ones. The vibrations and the Born charges have the older ones too.", "The remaining notes are on the crystal's structure and ground state.", "The crystal lies 10 meV per atom above another structure of this formula, one from the Materials Project in space group Pna2_1."]}, "run_times": {"this_property": ["r²SCAN DFPT Γ-point phonons, permittivity and Born charges with their ground state (8 atoms, 200 k-points, 600-point k-mesh for the density and further k-points of its own for the field's response): 42 s on 16 vCPUs (AMD EPYC).", "r²SCAN DFPT Raman tensors and χ⁽²⁾ with their ground state (8 atoms, 5×5×5 k-mesh, further k-points of its own for the field's response): 5.0 min on 16 vCPUs (Intel Xeon).", "Together these used 92 vCPU-minutes."]}}